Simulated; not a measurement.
{"formula": "MgRh6SiP3", "space_group": "P-6m2", "property": "orbital make-up of the electronic states", "method": {"name": "r²SCAN, with Löwdin's projections of the states", "program": "our DFT code", "known_error": "In our tests on 61 crystals, our DFT code and VASP agreed within 0.05 eV on a centre and 1 point on a share nine times in ten, but another choice of orbitals often changes a share by 10 to 60% of itself, and typically moves a centre by 0.1 eV, or by 0.3 for an early metal's d and 0.7 for a metal's p."}, "notes": ["Our DFT code projects the states on free atoms' orbitals, made orthogonal by Löwdin's method, and our own script averages over energy, so counts and shares are approximate.", "A shell's centre is the mean energy of the middle 80% of its filled states, over all its element's atoms, and its marks are the means around their 10% and 90% points. Its count includes its share of the bonds, so a formally empty shell has one too.", "Energies are from the Fermi level, and states are counted down to −12 eV, or −17 for Si 3p and P 3p. A shell may have gaps between its marks, so its centre is a mean and needn't be a level. Weight in a distant band can pull a mark far out, and the centre too.", "Densities of states are of both spins, and are converged to about 5%, except beside narrow peaks and in dips. Those at the Fermi level are averaged over about 0.1 eV, so beside a steep edge they take in its tail.", "The rest of the states lies in shells that aren't named, such as most elements' outer s, or in no orbital, as between the atoms. Most metals' empty p shells aren't projected on, so their neighbours' counts and shares take in part of that weight."], "structure": {"cell": {"a": 7.067, "c": 3.501}, "sites": [["Mg", "1a", 0, 0, 0], ["Rh", "3j", 0.5361, 0.4639, 0], ["Rh", "3k", 0.1903, 0.8097, 0.5], ["Si", "1c", "1/3", "2/3", 0], ["P", "3k", 0.8122, 0.1878, 0.5]], "relaxed_in": "r²SCAN", "starting_structure": "a calculated one, made by putting other elements into a structure from the Materials Project or the Crystallography Open Database and relaxing it with the learned potential PET-OMat"}, "values": {"filled_shells": {"Rh 4d": {"electrons_per_atom": 8.3, "centre_eV": -3.29, "lower_mark_eV": -6.1, "upper_mark_eV": -1.2}, "Si 3p": {"electrons_per_atom": 2.7, "centre_eV": -4.92, "lower_mark_eV": -6.8, "upper_mark_eV": -2.1}, "P 3p": {"electrons_per_atom": 3.5, "centre_eV": -5.29, "lower_mark_eV": -7.3, "upper_mark_eV": -1.8}}, "states_at_the_fermi_level_per_eV_per_atom": 0.41, "mean_states_per_eV_per_atom_in_ranges_from_the_fermi_level": {"−1.5 to 0 eV": 0.5, "−0.3 to 0 eV": 0.41, "0 to 0.3 eV": 0.38, "0 to 1.5 eV": 0.33}, "shares_at_the_fermi_level_percent": {"Rh 4d": 67, "P 3p": 18, "Si 3p": 3, "the rest": 12}, "states_at_the_fermi_level_per_eV_per_atom_of_its_element": {"Rh 4d": 0.51, "Si 3p": 0.14, "P 3p": 0.28}}, "ground_state": {"method": "r²SCAN", "program": "our DFT code", "energy_above_hull_meV_per_atom": 0, "magnetic_order": "none"}, "notes_on_the_results": {"notes": ["Within 1.5 eV of the Fermi level the density of states, per eV and atom and averaged over about 0.1 eV, is highest (0.96) at the lower end of that range. Within 1.5 eV of the Fermi level it is lowest (0.13) at +1.25 eV."]}, "run_times": {"this_property": ["Our DFT code, r²SCAN single point with density of states (11 atoms, 360 k-points, 2,299-point k-mesh for the density of states): 25 s on 16 vCPUs (AMD EPYC)."]}}